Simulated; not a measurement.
{"formula": "SrGaH4I", "space_group": "C2/m", "property": "band gap", "method": {"name": "HSE06, without phonons or spin–orbit coupling, but for the values that name the coupling", "program": "dft"}, "notes": ["HSE06's band edges were sought on its k-mesh, at points where the ground state's bands lie at or near their edges, and where its own levels pointed to a narrower gap. So a place that symmetry doesn't fix is usually taken from those bands, and is only rough.", "The change that spin–orbit coupling makes to the gap is from HSE06 made self-consistent with it.", "Coordinates of k are in the reciprocal axes of the conventional cell."], "values": {"band_gap_eV": 4.61, "gap_type": "indirect", "valence_top_at": "near k = (0.08, 0.31, 0.03)", "conduction_bottom_at": "near k = (0.25, 0, −0.09)", "least_direct_gap_eV": 4.7, "least_direct_gap_at": "near k = (0.25, 0, −0.09)", "band_gap_with_spin_orbit_eV": 4.5, "least_direct_gap_with_spin_orbit_eV": 4.57}, "structure": {"cell": {"a": 12.911, "b": 6.083, "c": 6.711, "beta": 95.25}, "sites": [["Sr", "4i", 0.2127, 0, 0.2372], ["Ga", "4i", 0.0946, 0, 0.7711], ["H", "4i", 0.0233, 0, 0.1901], ["H", "4i", 0.1126, 0, 0.5454], ["H", "8j", 0.1522, 0.2054, 0.8895], ["I", "4i", 0.3711, 0, 0.6573]], "relaxed_in": "r²SCAN", "starting_structure": "a calculated one from the Alexandria database"}, "ground_state": {"method": "r²SCAN", "program": "dft", "energy_above_hull_meV_per_atom": 40, "band_gap_eV": 4.06, "band_gap_with_spin_orbit_eV": 3.97, "magnetic_order": "none"}, "notes_on_the_results": {"on_the_method": {"known_error": "In our tests on ten ionic halides to which it gave 4 to 6 eV, HSE06 was 1.1 to 2.6 eV narrower than the measured band gap."}}, "run_times": {"this_property": ["HSE06 single point with band energies, 2 runs (14 atoms): 5 s (18 k-points, bands at 2 k-points) and 7 s (3×3×3 k-mesh, bands at 8 k-points) on 16 vCPUs (AMD EPYC).", "HSE06+SOC single point with band energies (14 atoms, 18 k-points, bands at 2 k-points): 28 s on 16 vCPUs (AMD EPYC).", "Together these used 11 vCPU-minutes."]}}